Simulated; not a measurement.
{"formula": "V3O5", "space_group": "P2/c", "property": "electric field gradients and quadrupole couplings", "method": {"name": "r²SCAN+U (U = 1 eV on V)", "program": "dft", "known_error": "In our tests on 74 crystals, none a known magnet or with a U, 83 quadrupole couplings lay typically 10% from the measured ones, but small ones can be far off, and in four salts with nearly degenerate d orbitals Fe's Mössbauer splittings were mostly 1.6 to 3 times too large."}, "notes": ["The gradients are for atoms at rest. Vzz is the tensor's principal value of largest size. A coupling is the size of eQVzz/h, for the isotope's tabulated quadrupole moment Q (Stone, IAEA, INDC(NDS)-0833, 2021). A site's number counts its element's sites in the structure's order.", "The gradients are those of the magnetic state, whose order, uneven filling of the orbitals or slight distortion can give a site a gradient or an asymmetry that the structure's symmetry forbids. Where it makes a site's atoms differ, the largest is given. An NQR line leaves out the hyperfine field of that order, which would split it.", "The remaining notes are on the crystal's structure and ground state.", "In our tests on oxides, the gap in r²SCAN with a U missed measured ones by 0.5 eV on average, and was about as often too wide as too narrow.", "r²SCAN+U can choose the wrong magnetic order, or give one to a crystal that really has none."], "caution": "Some of these results are doubtful; see the notes after them.", "structure": {"cell": {"a": 9.862, "b": 5.083, "c": 6.96, "beta": 109.14}, "sites": [["V", "2a", 0, 0, 0], ["V", "2b", 0.5, 0.5, 0], ["V", "4g", 0.1301, 0.495, 0.4082], ["V", "4g", 0.3662, 0.0032, 0.0916], ["O", "2e", 0, 0.1853, 0.25], ["O", "2f", 0.5, 0.2951, 0.25], ["O", "4g", 0.0781, 0.3413, 0.6357], ["O", "4g", 0.1992, 0.15, 0.0345], ["O", "4g", 0.3142, 0.3404, 0.4777], ["O", "4g", 0.4181, 0.1509, 0.863]], "relaxed_in": "r²SCAN+U (U = 1 eV on V)", "starting_structure": "a measured one from the Crystallography Open Database"}, "values": {"sites": {"V1": {"Vzz_1e21_V_per_m2": -6.19, "asymmetry": 0.44, "Vzz_axis": "at 88° to its shortest bond (to O)", "isotope": "51V", "quadrupole_coupling_size_MHz": 7.78, "highest_NQR_line_MHz": 1.63}, "V2": {"Vzz_1e21_V_per_m2": -7.55, "asymmetry": 0.7, "Vzz_axis": "at 70° to its shortest bond (to O)", "isotope": "51V", "quadrupole_coupling_size_MHz": 9.49, "highest_NQR_line_MHz": 1.93}, "V3": {"Vzz_1e21_V_per_m2": -5.94, "asymmetry": 0.31, "Vzz_axis": "at 75° to its shortest bond (to O)", "isotope": "51V", "quadrupole_coupling_size_MHz": 7.47, "highest_NQR_line_MHz": 1.58}, "V4": {"Vzz_1e21_V_per_m2": 6.14, "asymmetry": 0.32, "Vzz_axis": "towards a neighbouring O", "isotope": "51V", "quadrupole_coupling_size_MHz": 7.72, "highest_NQR_line_MHz": 1.64}, "O1": {"Vzz_1e21_V_per_m2": -3.73, "asymmetry": 0.17, "isotope": "17O", "quadrupole_coupling_size_MHz": 2.31, "highest_NQR_line_MHz": 0.689}, "O2": {"Vzz_1e21_V_per_m2": -3.8, "asymmetry": 0.33, "isotope": "17O", "quadrupole_coupling_size_MHz": 2.35, "highest_NQR_line_MHz": 0.691}, "O3": {"Vzz_1e21_V_per_m2": 2.29, "asymmetry": 0.76, "isotope": "17O", "quadrupole_coupling_size_MHz": 1.42, "highest_NQR_line_MHz": 0.391}, "O4": {"Vzz_1e21_V_per_m2": -1.48, "asymmetry": 0.24, "isotope": "17O", "quadrupole_coupling_size_MHz": 0.916, "highest_NQR_line_MHz": 0.272}, "O5": {"Vzz_1e21_V_per_m2": -2.92, "asymmetry": 0.62, "isotope": "17O", "quadrupole_coupling_size_MHz": 1.81, "highest_NQR_line_MHz": 0.509}, "O6": {"Vzz_1e21_V_per_m2": 3.29, "asymmetry": 0.82, "isotope": "17O", "quadrupole_coupling_size_MHz": 2.04, "highest_NQR_line_MHz": 0.554}}}, "ground_state": {"method": "r²SCAN+U", "program": "dft", "energy_above_hull_meV_per_atom": 0, "magnetic_order": "ferromagnetic"}, "notes_on_the_results": {"notes": ["By Löwdin's projections, V1's d orbitals hold 3.26 electrons, and dxy + dx²−y² − (dxz + dyz)/2 − dz² is −0.57, with z along the axis of Vzz; V2's d orbitals hold 3.26 electrons, and dxy + dx²−y² − (dxz + dyz)/2 − dz² is −0.53, with z along the axis of Vzz; V4's d orbitals hold 3.19 electrons, and dxy + dx²−y² − (dxz + dyz)/2 − dz² is +0.48, with z along the axis of Vzz. These counts move charge from anions to cations, so they compare only between sites with like neighbours, and to about 0.03 electron. A positive imbalance makes Vzz more positive, but uneven p orbitals, which aren't counted, often outweigh it.", "Where the asymmetry is near 1, Vzz's sign and axis say little.", "The remaining notes are on the crystal's structure and ground state.", "The electrons with a U may settle in several states, and this is the lowest that a search found in this cell."]}, "run_times": {"this_property": ["r²SCAN+U single point with electric field gradients (32 atoms, 120 k-points, spin-polarised): 82 s on 16 vCPUs (Intel Xeon).", "r²SCAN+U single point (32 atoms, 120 k-points, spin-polarised): 95 s on 16 vCPUs (AMD EPYC).", "Together these used 47 vCPU-minutes."]}}